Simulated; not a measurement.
{"formula": "VSeCl", "space_group": "C2/m", "property": "band gap", "method": {"name": "HSE06, without phonons or spin–orbit coupling", "program": "dft", "known_error": "In our tests on 44 magnetic insulators of 3d metals, HSE06 missed the measured gap, mostly an edge of absorption, by 0.7 eV on average, and was usually too wide."}, "notes": ["The least direct gap is taken within one spin.", "HSE06's band edges were sought on its k-mesh, at points where the ground state's bands lie at or near their edges, and where its own levels pointed to a narrower gap. So a place that symmetry doesn't fix is usually taken from those bands, and is only rough.", "HSE06 can hold up moments and open a false gap in a compound that is really a metal, as many with one d electron or a mixed valence are.", "Coordinates of k are in the reciprocal axes of the conventional cell.", "The remaining notes are on the crystal's structure and ground state.", "r²SCAN+rVV10 can choose the wrong magnetic order, or give one to a crystal that really has none."], "values": {"band_gap_eV": 1.64, "gap_type": "indirect", "valence_top_at": "zone-boundary point k = (1, 0, 0)", "conduction_bottom_at": "near k = (0.83, 0, −0.33)", "least_direct_gap_eV": 1.68, "least_direct_gap_at": "zone-boundary point k = (1, 0, 0)"}, "structure": {"cell": {"a": 13.131, "b": 3.564, "c": 5.971, "beta": 112.65}, "sites": [["V", "4i", 0.2475, 0, 0.2841], ["Se", "4i", 0.3819, 0, 0.6956], ["Cl", "4i", 0.1465, 0, 0.828]], "relaxed_in": "r²SCAN+rVV10", "starting_structure": "a calculated one from the Open Quantum Materials Database"}, "ground_state": {"method": "r²SCAN+rVV10", "program": "dft", "energy_above_hull_meV_per_atom": 0, "band_gap_eV": 0.7, "magnetic_order": "ferromagnetic"}, "notes_on_the_results": {"notes": ["Both edges belong to the majority spin."]}, "run_times": {"this_property": ["HSE06 single point with band energies (6 atoms, 72 k-points, bands at 4 k-points, spin-polarised): 58 s on 16 vCPUs (Intel Xeon)."]}}